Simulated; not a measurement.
{"formula": "CuMg2O3", "space_group": "Immm", "property": "relaxed structure and formation energy", "method": {"name": "r²SCAN+U (U = 3 eV on Cu)", "program": "dft", "known_error": "On oxides, oxysalts and halides of mono- and divalent Cu in our tests, each left out of the fit of its elements' energies, it missed measured formation enthalpies by 0.02 eV per atom on average. Its competing phases and elements may have used one too. Put on one zero, their energies agreed within 0.13 meV per atom in nine of ten, but about one magnetic run in fifty ended in another state."}, "notes": ["A learned potential took the relaxation's first steps, and DFT finished it. No distortion of lower symmetry was looked for, except any that an order of spins or orbitals brings, so the crystal may be unstable against one.", "The hull is built from a list of measured and predicted phases of these elements, in the same method. Most of those were relaxed by a learned potential and then loosely by DFT, which in a few left the potential's cell as it was.", "The energies of the metals with a U, and of O₂, F₂ and Cl₂, each have a shift that is fitted to measured formation enthalpies.", "A label such as O1 counts that element's sites, in the structure's order.", "The formation energy is relative to Cu's fitted energy, hcp Mg and O₂'s fitted energy.", "Its gap is called direct or indirect in the zone of the magnetic cell, which is twice as large as the crystal's primitive cell and folds its bands.", "In our tests on ten oxides and oxychlorides of divalent Cu, the gap in r²SCAN with a U missed measured ones by 0.4 eV on average, and was from 1.0 too narrow to 0.4 too wide.", "r²SCAN+U can choose the wrong magnetic order, or give one to a crystal that really has none."], "caution": "Some of these results are doubtful; see the notes after them.", "structure": {"cell": {"a": 3.038, "b": 4.06, "c": 9.089}, "sites": [["Cu", "2a", 0, 0, 0], ["Mg", "4i", 0, 0, 0.3325], ["O", "2d", 0.5, 0, 0.5], ["O", "4j", 0.5, 0, 0.1726]], "relaxed_in": "r²SCAN+U (U = 3 eV on Cu)", "before_relaxation": {"source": "a calculated one from the Open Quantum Materials Database", "space_group": "Immm", "cell": {"a": 3.007, "b": 4.083, "c": 8.965}, "sites": [["Cu", "2a", 0, 0, 0], ["Mg", "4i", 0, 0, 0.334], ["O", "2d", 0.5, 0, 0.5], ["O", "4j", 0.5, 0, 0.1723]]}}, "values": {"formation_energy_eV_per_atom": -2.236, "energy_above_hull_meV_per_atom": 66, "band_gap_eV": 1.14, "gap_is_direct": false, "least_direct_gap_eV": 1.33, "density_g_per_cm3": 4.74, "volume_Å3_per_atom": 9.34, "magnetic_order": "antiferromagnetic", "kind_of_order_is_decided_in_this_method": true, "net_moment_μB_per_formula_unit": 0.0, "dimensions_of_bonding": 3, "is_polar": false, "nearest_neighbours_Å": {"Cu–O": 2.03, "Mg–O": 2.03}, "neighbours": {"Cu": "6 O (2 at 2.03 and 4 at 2.18 Å) [CuO₆ octahedron]", "Mg": "6 O (2 at 2.03, 2 at 2.10 and 2 at 2.15 Å) [MgO₆ octahedron]", "O1": "2 Cu at 2.03 Å and 4 Mg at 2.15 Å", "O2": "4 Mg (2 at 2.03 and 2 at 2.10 Å) and 2 Cu at 2.18 Å"}, "shortest_distances_of_other_pairs_Å": {"Mg–Mg": 2.95, "Cu–Mg": 2.96, "Cu–Cu": 3.04}, "lowest_mixture_of_other_formulas": [{"formula": "MgO", "space_group": "Fm-3m", "share_of_atoms": 0.667, "formation_energy_eV_per_atom": -3.047, "structure_is_from": "the Materials Project"}, {"formula": "CuO", "space_group": "C2/c", "share_of_atoms": 0.333, "formation_energy_eV_per_atom": -0.813, "structure_is_from": "the Materials Project"}], "energy_above_that_mixture_meV_per_atom": 66}, "notes_on_the_results": {"notes": ["Another structure of this formula, one built by analogy with a form of Ca₂CuO₃, in space group I4/mmm, is level with the crystal, and has nearly the same volume.", "Occupations of the d shells' natural orbitals, out of 1 for each spin, with U = 3 eV on Cu: Cu, majority 1.00 × 4, 0.99 and minority 1.00 × 4, 0.34.", "The electrons with a U may settle in several states, and this is the lowest that a search found in this cell."]}, "run_times": {"relaxation_and_ground_state": ["The learned potential PET-MAD, first guess at the structure, which DFT may not use (6 atoms): 13 s on 4 vCPUs (AMD EPYC).", "r²SCAN+U single point, 15 runs: from 6 s to 15 s (both of those: 6 atoms, 160 k-points, spin-polarised) on 4 vCPUs (AMD EPYC), summing to 2.3 min.", "r²SCAN+U single point, 5 runs (spin-polarised): from 7 s (12 atoms, 240 k-points, light settings) to 11 s (12 atoms, 400 k-points) on 16 vCPUs (AMD EPYC), summing to 45 s.", "r²SCAN+U search for the lowest filling of the orbitals, 2 runs (spin-polarised, light settings): 5 s (12 atoms, 25 k-points) and 29 s (6 atoms, 48 k-points) on 4 vCPUs (AMD EPYC).", "r²SCAN+U relaxation (6 atoms, 320 k-points, spin-polarised, 6 steps): 16 s on 4 vCPUs (AMD EPYC).", "r²SCAN+U relaxation (12 atoms, 400 k-points, spin-polarised, 5 steps): 11 s on 16 vCPUs (AMD EPYC).", "r²SCAN+U single point with band energies, 3 runs (12 atoms, 400 k-points, spin-polarised): from 9 s (bands at 10 k-points) to 20 s (bands at 168 k-points) on 16 vCPUs, summing to 40 s.", "Together these used 39 vCPU-minutes."]}}